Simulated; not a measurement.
{"formula": "Sr4PtO6", "space_group": "R-3c", "property": "Seebeck coefficient against doping and temperature", "of": {"carriers": "electrons"}, "method": {"name": "Boltzmann equation at a constant relaxation time, on HSE06's bands with spin–orbit coupling, as our own script fitted them to its levels and r²SCAN's", "program": "The DFT code and BoltzTraP2 26.3.1"}, "notes": ["BoltzTraP2 interpolated the bands from 119 k-points that symmetry leaves distinct, and misses further points near the edges by about 1 meV.", "Each mass is that of one parabolic band with as many electrons and the same conductivity or Seebeck coefficient.", "The values without an axis are for grains of all orientations side by side.", "While one sign of carrier conducts, the coefficient depends on how the relaxation time changes with energy, and not on its length. The second set of values has scattering in proportion to the density of states, which in doped crystals missed measurements by more, nearly always falling short, and sometimes had the wrong sign.", "Doping only moves the Fermi level in the static crystal's bands, which is crude at 10²¹ per cm³. Phonon drag and polarons are left out, and whether the crystal can be so doped or so heated isn't calculated.", "The remaining notes are on the crystal's structure and ground state.", "In our tests on compounds of Rh, Ir, Pd, Pt or Au with oxygen or a halogen, the gap in r²SCAN was typically 30 to 50% narrower than HSE06's, which may itself be too wide."], "caution": "Some of these results are doubtful; see the notes after them.", "structure": {"cell": {"a": 9.749, "c": 11.913}, "sites": [["Sr", "6a", 0, 0, 0.25], ["Sr", "18e", 0.368, 0, 0.25], ["Pt", "6b", 0, 0, 0], ["O", "36f", 0.0272, 0.1852, 0.4]], "relaxed_in": "r²SCAN", "starting_structure": "a measured one from the Crystallography Open Database"}, "values": {"net_doping_per_cm3": [1e+18, 1e+19, 1e+20, 1e+21], "seebeck_coefficient_microvolt_per_K": {"300 K": [-762, -563, -365, -166], "600 K": [-806, -607, -408, -208], "900 K": [-828, -630, -432, -231]}, "seebeck_coefficient_with_scattering_by_density_of_states_microvolt_per_K": {"300 K": [-729, -531, -336, -159], "600 K": [-798, -599, -401, -203], "900 K": [-823, -625, -427, -227]}, "seebeck_coefficient_by_axis_microvolt_per_K": {"a": {"300 K": [-756, -558, -360, -162], "600 K": [-804, -605, -407, -207], "900 K": [-828, -630, -431, -231]}, "c": {"300 K": [-771, -572, -373, -171], "600 K": [-808, -610, -411, -210], "900 K": [-829, -631, -432, -232]}}, "conductivity_over_relaxation_time_1e18_per_ohm_m_s": {"300 K": [0.0092, 0.092, 0.91, 8.8], "600 K": [0.0075, 0.075, 0.75, 7.1], "900 K": [0.0062, 0.062, 0.62, 5.9]}, "conductivity_over_relaxation_time_by_axis_1e18_per_ohm_m_s": {"a": {"300 K": [0.0085, 0.085, 0.85, 7.9], "600 K": [0.0068, 0.068, 0.67, 6.4], "900 K": [0.0056, 0.056, 0.55, 5.3]}, "c": {"300 K": [0.011, 0.1, 1.1, 10], "600 K": [0.0089, 0.089, 0.89, 8.6], "900 K": [0.0074, 0.074, 0.74, 7.1]}}, "fermi_level_above_the_conduction_band_bottom_eV": {"300 K": [-0.16, -0.1, -0.04, 0.03], "600 K": [-0.38, -0.26, -0.14, -0.01], "900 K": [-0.61, -0.44, -0.26, -0.07]}, "conductivity_mass_in_electron_masses": {"300 K": [3.1, 3.1, 3.1, 3.2], "600 K": [3.8, 3.8, 3.8, 4.0], "900 K": [4.6, 4.6, 4.6, 4.8]}, "seebeck_mass_in_electron_masses": {"300 K": [8.0, 8.0, 7.9, 7.1], "600 K": [5.6, 5.6, 5.6, 5.1], "900 K": [4.5, 4.5, 4.4, 4.2]}, "highest_power_factor_over_relaxation_time_1e10_W_per_m_K2_s": {"300 K": 24, "600 K": 31, "900 K": 31}, "doping_at_that_power_factor_per_cm3": {"300 K": 8e+20, "600 K": 1e+21, "900 K": 1e+21}, "seebeck_coefficient_at_that_power_factor_microvolt_per_K": {"300 K": -182, "600 K": -208, "900 K": -231}, "gap_of_these_bands_eV": 3.93}, "ground_state": {"method": "r²SCAN", "program": "dft", "energy_above_hull_meV_per_atom": 0, "magnetic_order": "none"}, "notes_on_the_results": {"notes": ["The bands are r²SCAN's, corrected by a fit to HSE06's own levels at 36 k-points. Near the edges the fit misses a point that is left out of it by about 1 meV, on average.", "The bands have a gap of 3.93 eV, against a gap of 2.62 eV in r²SCAN with spin–orbit coupling.", "Within 0.3 eV of their bottom, the conduction bands have minima at Γ (one valley), at Γ (one valley, 0.05 eV higher), at a point near k = (0.25, 0, 0.05) (one valley, 0.14 eV higher) and at Γ (one valley, 0.25 eV higher). Here k is in the reciprocal axes of the conventional cell. Valleys with a barrier of under 15 meV between them count as one.", "The highest power factor is sought among the dopings of 10¹⁷ to 10²¹ per cm³ that give the coefficient the carriers' own sign, and leave the Fermi level within 0.5 eV of the gap. At 600 and 900 K it is still rising at one of those limits."], "on_the_method": {"known_error": "In our only tests with gaps over 1 eV in r²SCAN, on three oxides and TiCoSb, whose gaps reach 2.2 eV, it fell short of all 14 measured coefficients, typically by a third."}}, "run_times": {"this_property": ["r²SCAN+SOC single point with band energies, 6 runs (22 atoms, 32 k-points): from 13 s (bands at 5 k-points) to 75 s (bands at 57 k-points) on 16 vCPUs (AMD EPYC), summing to 4.0 min.", "Gaussian-process model of a hybrid's correction to the bands, 3 runs: 2 to 3 s each on 4 vCPUs (AMD EPYC), summing to 7 s.", "HSE06+SOC single point with band energies, 5 runs (22 atoms, 3×3×3 k-mesh, bands at 6 k-points, light settings): 2.1 to 2.5 min each on 32 vCPUs (AMD EPYC), summing to 11 min.", "BoltzTraP2, band interpolation and Boltzmann transport (22 atoms, 15 bands, 119 irreducible k-points): 7 s on 4 vCPUs (AMD EPYC).", "BoltzTraP2, band interpolation and search for valleys (22 atoms, 15 bands, 119 irreducible k-points): 4 s on 4 vCPUs (AMD EPYC).", "Together these used 7.1 vCPU-hours."]}}